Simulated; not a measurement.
{"molecule": "MoO(NH2)", "what": "How amidooxomolybdenum ionises, takes up an electron and breaks into ions, in the gas", "formula": "H2MoNO", "ligands": {"NH2": "amido"}, "about": "Each species is calculated as one molecule in vacuum, in its lowest form found. Molecules are chosen to fill series, and some have never been made.", "series": ["The ions of MO(NH2), in the gas", "The ions of Mo(O)X, in the gas", "The ions of MoOₙ(NH2), in the gas", "The ions of MoO(NH2)ₙ, in the gas", "Ions by the loss of O from MO(NH2), in the gas", "Ions by the loss of O from Mo(O)X, in the gas", "Ions by the loss of O from MoO(NH2)ₙ, in the gas", "Ions by the loss of NH2 from MO(NH2), in the gas", "Ions by the loss of X from Mo(O)X, in the gas", "Ions by the loss of NH2 from MoOₙ(NH2), in the gas"], "method": {"program": "PySCF 2.15.1, with density fitting. Our own code converges most of its orbitals, by direct minimisation, moves the atoms, and does some of its sums in a faster order.", "structures": "Relaxed in ωB97X-D3(BJ) and def2-TZVP (def2-SVP on C and H past 12 atoms), with core potentials beyond Kr, and with diffuse s and p functions for an anion. Differences of its forces gave the harmonic vibrations. Hirshfeld's charges and spins rest on spherical, spin-restricted Hartree–Fock atoms in their ground configurations, with fractional fillings.", "search": "A neutral's shapes, conformers and spins were searched with the learned potential OrbMol-v2, and then with DFT. Each ion was relaxed in its likely spins, first in def2-SVP, from the neutral's structure, from forms that the potential proposed and, with up to 8 atoms, from stretched and bent ones. It's the lowest form that any start reached, even if its bonds changed. Other isomers weren't searched for, and may lie lower.", "energies": "Differences of single points on those structures, with all electrons and scalar relativity (X2C), in x2c-TZVPPall with diffuse s, p and d functions (on H, x2c-TZVPall with a diffuse s). Each electronic state is the lowest found in ωB97X-D3(BJ), and the other methods start from it. Open shells are unrestricted, and so is a singlet where that was found to lower it. The main method is ωB97M-V, whose VV10 term is added after convergence, and B2GP-PLYP is a double hybrid. Each species has the spin that is lowest in ωB97M-V, unless all three other functionals put another lower. PBE0, and r²SCAN more so, tend to spread a hole or an extra electron too widely, which makes such ions too stable. An anion counts only if it holds its electron, in ωB97M-V and at its own structure, since the energy of one that doesn't depends on the basis.", "CCSD(T)": "On BHandHLYP's determinant of the same state, in x2c-QZVPPall with diffuse s to f functions (on H, x2c-TZVPPall with diffuse s and p). The empty orbitals are cut to the natural ones with fillings over about 10⁻⁴, and MP2 adds the rest. The valence is correlated, with the outer core of groups 1 to 12 and the filled d shell of groups 13 and 14. It isn't extrapolated to a complete basis.", "shared_terms": "Every method's value includes the same spin–orbit shift, from two-component X2C with Boettger's screening, in a split-valence basis, with 30% exact and 70% non-collinear Slater exchange, whose spin part is scaled where a transition metal's spin would otherwise change. In tests that scaling itself lowered a state by up to 0.14 eV (2% of an ionisation energy), and which states had it isn't recorded. The shift can also miss much of a degenerate level's lowering, which matters most in small radicals of heavy metals. Adiabatic values and thresholds are for 0 K, with the same unscaled zero-point energies. Vertical ones have none. An affinity is positive where the anion lies below the neutral.", "neutrals_whose_search_was_refined_in_PBE0-D3(BJ)_in_dft": ["MoO", "NH2"]}, "checks_against_measurements": ["On 24 measured vertical ionisation energies of transition metals' compounds (d⁰ and d¹⁰ halides and oxides, metallocenes and two carbonyls), ωB97M-V is off by a mean of 0.22 eV (2.3%), which passes the limit of 5% that was set beforehand, as do its trends. It had no case like this one, so this counts as unchecked.", "On 23 measured adiabatic ionisation energies of transition metals' compounds (small oxides, carbonyls, Cp compounds and three monofluorides), ωB97M-V is off by a mean of 0.22 eV (2.9%), which passes the limit of 5% that was set beforehand, as do its trends. It had no case like this one, so this counts as unchecked.", "On 36 measured adiabatic electron affinities of transition metals' compounds (mostly oxides and carbonyls, with only two halides), ωB97M-V is off by a mean of 0.20 eV (9.8%), which passes the limit of 12% that was set beforehand, as do its trends. It had no case like this one, so this counts as unchecked.", "On 14 measured vertical detachment energies (two thirds of them of metal halides' closed-shell anions), ωB97M-V is off by a mean of 0.13 eV (2.7%), but that is too few to judge. It gave no value for 1 more. Its mean signed error is -2.0%, and its largest is 0.22 eV. Its differences between related molecules are 17% off, and 5 of the 5 that are clearly not zero have the right sign. The other methods' mean errors are PBE0-D3(BJ) 11.1% on 14, r²SCAN-D4 15.0% on 14, B2GP-PLYP-D3(BJ) 5.4% on 14, CCSD(T) 1.2% on 14.", "On 16 measured thresholds of dissociative ionisation (of halomethanes, three hydrides and three carbonyls), ωB97M-V is off by a mean of 0.25 eV (2.1%), which passes the limit of 3% that was set beforehand, as do its trends. It had no case like this one, so this counts as unchecked.", "Vertical affinities and the other thresholds have no check of their own."], "check_of_the_search": "120 of these molecules, of up to 25 atoms, were drawn at random and calculated again from other starts, with twice the search. Of 63 main-group ones, 59 kept their ionisation energies and adiabatic affinity within 0.05 eV (about 0.5% of an ionisation energy), and in 1 a value changed by over 0.2 eV or only one search found the ion. Of 57 with a transition metal, 54 kept their ionisation energies and adiabatic affinity within 0.05 eV (about 0.5% of an ionisation energy), and in none a value changed by over 0.2 eV or only one search found the ion.", "check_in_a_second_code": "Psi4 1.11 repeated ωB97M-V's single points for 56 small molecules drawn at random, from its own first guess and with no search for the electronic state. Of 99 adiabatic ionisation energies and affinities, 88 agree within 0.02 eV (about 0.2% of an ionisation energy, or 1% of an affinity), and 9 differ by over 0.1 eV. In 8 of those Psi4's total energies are the higher, as they would be if it stopped in a higher state. The median difference is 0.3 meV. ", "doubts": ["Some of these results are doubtful; see the notes after them."], "ionisation": {"vertical_ionisation_energy": {"eV": {"ωB97M-V": 7.66, "PBE0-D3(BJ)": 7.76, "r²SCAN-D4": 7.82, "B2GP-PLYP-D3(BJ)": 7.58, "CCSD(T)": 7.72}, "agreement": "They agree on its sign, and span 0.24 eV (3% of ωB97M-V's).", "of_which_eV": {"spin–orbit": 0.0}}, "adiabatic_ionisation_energy": {"eV": {"ωB97M-V": 7.54, "PBE0-D3(BJ)": 7.64, "r²SCAN-D4": 7.72, "B2GP-PLYP-D3(BJ)": 7.52, "CCSD(T)": 7.66}, "agreement": "They agree on its sign, and span 0.20 eV (3% of ωB97M-V's).", "of_which_eV": {"zero-point": 0.01, "spin–orbit": 0.0}}, "the_ion's_relaxation_from_the_neutral's_structure_in_ωB97M-V_eV": -0.13, "the_orbital_that_is_emptied_in_ωB97M-V": {"percent_on": {"Mo 5s": 46, "Mo 4d": 30, "O 2p": 15, "beyond the free atoms' filled and partly filled shells": 9}, "rms_radius_Å": 1.7, "without_that_electron_it_is_a": "triplet"}}, "attachment": {"vertical_electron_affinity": {"eV": {"ωB97M-V": 0.86, "PBE0-D3(BJ)": 0.65, "r²SCAN-D4": 0.59, "B2GP-PLYP-D3(BJ)": 0.72, "CCSD(T)": 0.85}, "agreement": "They agree on its sign, and span 0.27 eV (31% of ωB97M-V's).", "of_which_eV": {"spin–orbit": 0.0}}, "adiabatic_electron_affinity": {"eV": {"ωB97M-V": 0.94, "PBE0-D3(BJ)": 0.71, "r²SCAN-D4": 0.65, "B2GP-PLYP-D3(BJ)": 0.82, "CCSD(T)": 0.95}, "agreement": "They agree on its sign, and span 0.30 eV (32% of ωB97M-V's).", "of_which_eV": {"zero-point": 0.04, "spin–orbit": 0.0}}, "anion's_vertical_detachment_energy": {"eV": {"ωB97M-V": 0.94, "PBE0-D3(BJ)": 0.71, "r²SCAN-D4": 0.63, "B2GP-PLYP-D3(BJ)": 0.79, "CCSD(T)": 0.91}, "agreement": "They agree on its sign, and span 0.31 eV (33% of ωB97M-V's).", "of_which_eV": {"spin–orbit": 0.0}}, "the_ion's_relaxation_from_the_neutral's_structure_in_ωB97M-V_eV": -0.04, "the_extra_electron's_orbital_in_the_relaxed_anion_in_ωB97M-V": {"percent_on": {"Mo 5s": 64, "Mo 4d": 25, "O 2p": 4, "beyond the free atoms' filled and partly filled shells": 6}, "rms_radius_Å": 2.3, "without_that_electron_it_is_a": "quartet"}}, "breaking": {"a_threshold_is": "The least energy that an electron has to bring, for two parts at rest in their lowest forms. An ion can appear later than that, since no barrier or rate of breaking is calculated, and attachment happens only at the molecule's resonances, which aren't calculated either. A negative threshold means that the step gives out energy. To break a bond into neutrals or an ion pair, an electron usually has to excite the molecule first, which can take several eV more than the energy given. Only the breaks that are listed were calculated, and another, such as one within a ligand or the loss of H2 or HX, may need less.", "breaks": [{"parts": [{"species": "Mo(NH2)", "name": "amidomolybdenum", "spins": {"Mo(NH2)": "sextet", "Mo(NH2)⁺": "quintet", "Mo(NH2)⁻": "quintet"}, "in_ωB97M-V_eV": {"adiabatic ionisation energy": 6.75, "adiabatic electron affinity": 0.61}}, {"species": "O", "name": "oxygen atom", "spins": {"O": "triplet", "O⁺": "quartet", "O⁻": "doublet"}, "in_ωB97M-V_eV": {"adiabatic ionisation energy": 13.79, "adiabatic electron affinity": 1.47}}], "thresholds": [{"bond dissociation energy at 0 K": "MoO(NH2) → Mo(NH2) + O", "eV": {"ωB97M-V": 6.42, "PBE0-D3(BJ)": 6.32, "r²SCAN-D4": 6.63, "B2GP-PLYP-D3(BJ)": 6.76, "CCSD(T)": 6.69}, "agreement": "They agree on its sign, and span 0.44 eV (7% of ωB97M-V's).", "of_which_eV": {"zero-point": -0.13, "spin–orbit": 0.01}}, {"dissociative ionisation": "e⁻ + MoO(NH2) → Mo(NH2)⁺ + O + 2 e⁻", "eV": {"ωB97M-V": 13.17, "PBE0-D3(BJ)": 13.08, "r²SCAN-D4": 13.41, "B2GP-PLYP-D3(BJ)": 13.48, "CCSD(T)": 13.4}, "agreement": "They agree on its sign, and span 0.40 eV (3% of ωB97M-V's).", "of_which_eV": {"zero-point": -0.09, "spin–orbit": 0.0}, "dissociation_energy_of_MoO(NH2)⁺_into_these_in_ωB97M-V_eV": 5.63}, {"dissociative ionisation": "e⁻ + MoO(NH2) → Mo(NH2) + O⁺ + 2 e⁻", "eV": {"ωB97M-V": 20.21, "PBE0-D3(BJ)": 20.15, "r²SCAN-D4": 20.32, "B2GP-PLYP-D3(BJ)": 20.4, "CCSD(T)": 20.19}, "agreement": "They agree on its sign, and span 0.25 eV (1% of ωB97M-V's).", "of_which_eV": {"zero-point": -0.13, "spin–orbit": 0.01}, "dissociation_energy_of_MoO(NH2)⁺_into_these_in_ωB97M-V_eV": 12.67}, {"dissociative attachment": "e⁻ + MoO(NH2) → Mo(NH2)⁻ + O", "eV": {"ωB97M-V": 5.81, "PBE0-D3(BJ)": 5.92, "r²SCAN-D4": 6.23, "B2GP-PLYP-D3(BJ)": 6.24, "CCSD(T)": 6.0}, "agreement": "They agree on its sign, and span 0.43 eV (7% of ωB97M-V's).", "of_which_eV": {"zero-point": -0.12, "spin–orbit": 0.0}, "dissociation_energy_of_MoO(NH2)⁻_into_these_in_ωB97M-V_eV": 6.75}, {"dissociative attachment": "e⁻ + MoO(NH2) → Mo(NH2) + O⁻", "eV": {"ωB97M-V": 4.95, "PBE0-D3(BJ)": 4.95, "r²SCAN-D4": 5.14, "B2GP-PLYP-D3(BJ)": 5.38, "CCSD(T)": 5.29}, "agreement": "They agree on its sign, and span 0.43 eV (9% of ωB97M-V's).", "of_which_eV": {"zero-point": -0.13, "spin–orbit": 0.01}, "dissociation_energy_of_MoO(NH2)⁻_into_these_in_ωB97M-V_eV": 5.89}, {"ion pair": "e⁻ + MoO(NH2) → Mo(NH2)⁺ + O⁻ + e⁻", "eV": {"ωB97M-V": 11.7, "PBE0-D3(BJ)": 11.72, "r²SCAN-D4": 11.92, "B2GP-PLYP-D3(BJ)": 12.11, "CCSD(T)": 12.01}, "agreement": "They agree on its sign, and span 0.41 eV (4% of ωB97M-V's).", "of_which_eV": {"zero-point": -0.09, "spin–orbit": 0.0}}]}, {"parts": [{"species": "MoO", "name": "molybdenum monoxide", "spins": {"MoO": "quintet", "MoO⁺": "quartet", "MoO⁻": "quartet"}, "in_ωB97M-V_eV": {"adiabatic ionisation energy": 7.53, "adiabatic electron affinity": 1.18}}, {"species": "NH2", "name": "amino radical", "spins": {"NH2": "doublet", "NH2⁺": "triplet", "NH2⁻": "singlet"}, "in_ωB97M-V_eV": {"adiabatic ionisation energy": 11.11, "adiabatic electron affinity": 0.67}}], "thresholds": [{"bond dissociation energy at 0 K": "MoO(NH2) → MoO + NH2", "eV": {"ωB97M-V": 4.01, "PBE0-D3(BJ)": 3.91, "r²SCAN-D4": 3.89, "B2GP-PLYP-D3(BJ)": 4.07, "CCSD(T)": 4.05}, "agreement": "They agree on its sign, and span 0.18 eV (4% of ωB97M-V's).", "of_which_eV": {"zero-point": -0.16, "spin–orbit": -0.05}}, {"dissociative ionisation": "e⁻ + MoO(NH2) → MoO⁺ + NH2 + 2 e⁻", "eV": {"ωB97M-V": 11.55, "PBE0-D3(BJ)": 11.54, "r²SCAN-D4": 11.56, "B2GP-PLYP-D3(BJ)": 11.46, "CCSD(T)": 11.46}, "agreement": "They agree on its sign, and span 0.10 eV (1% of ωB97M-V's).", "of_which_eV": {"zero-point": -0.16, "spin–orbit": 0.0}, "dissociation_energy_of_MoO(NH2)⁺_into_these_in_ωB97M-V_eV": 4.01}, {"dissociative ionisation": "e⁻ + MoO(NH2) → MoO + NH2⁺ + 2 e⁻", "eV": {"ωB97M-V": 15.12, "PBE0-D3(BJ)": 15.0, "r²SCAN-D4": 14.97, "B2GP-PLYP-D3(BJ)": 15.15, "CCSD(T)": 15.18}, "agreement": "They agree on its sign, and span 0.21 eV (1% of ωB97M-V's).", "of_which_eV": {"zero-point": -0.23, "spin–orbit": -0.05}, "dissociation_energy_of_MoO(NH2)⁺_into_these_in_ωB97M-V_eV": 7.58}, {"dissociative attachment": "e⁻ + MoO(NH2) → MoO⁻ + NH2", "eV": {"ωB97M-V": 2.83, "PBE0-D3(BJ)": 2.99, "r²SCAN-D4": 3.01, "B2GP-PLYP-D3(BJ)": 3.02, "CCSD(T)": 2.81}, "agreement": "They agree on its sign, and span 0.21 eV (7% of ωB97M-V's).", "of_which_eV": {"zero-point": -0.17, "spin–orbit": -0.04}, "dissociation_energy_of_MoO(NH2)⁻_into_these_in_ωB97M-V_eV": 3.77}, {"dissociative attachment": "e⁻ + MoO(NH2) → MoO + NH2⁻", "eV": {"ωB97M-V": 3.34, "PBE0-D3(BJ)": 3.37, "r²SCAN-D4": 3.36, "B2GP-PLYP-D3(BJ)": 3.43, "CCSD(T)": 3.33}, "agreement": "They agree on its sign, and span 0.10 eV (3% of ωB97M-V's).", "of_which_eV": {"zero-point": -0.18, "spin–orbit": -0.05}, "dissociation_energy_of_MoO(NH2)⁻_into_these_in_ωB97M-V_eV": 4.28}, {"ion pair": "e⁻ + MoO(NH2) → MoO⁺ + NH2⁻ + e⁻", "eV": {"ωB97M-V": 10.88, "PBE0-D3(BJ)": 11.0, "r²SCAN-D4": 11.03, "B2GP-PLYP-D3(BJ)": 10.81, "CCSD(T)": 10.74}, "agreement": "They agree on its sign, and span 0.29 eV (3% of ωB97M-V's).", "of_which_eV": {"zero-point": -0.17, "spin–orbit": 0.0}}]}], "notes": ["In ωB97M-V the lowest dissociative ionisation here is e⁻ + MoO(NH2) → MoO⁺ + NH2 + 2 e⁻, at 11.55 eV. It's the lowest in the other methods too.", "In ωB97M-V the lowest dissociative attachment here is e⁻ + MoO(NH2) → MoO⁻ + NH2, at 2.83 eV. It's the lowest in the other methods too."]}, "structures": [{"species": "MoO(NH2)", "spin": "quartet", "⟨S²⟩_in_ωB97M-V": 3.76, "spins_relaxed": ["doublet", "quartet"], "electronic_energies_of_other_low_spins_over_this_one_eV": {"doublet": {"ωB97M-V": 0.5, "PBE0-D3(BJ)": 0.59, "r²SCAN-D4": 0.51, "B2GP-PLYP-D3(BJ)": 0.55, "note": "This is a mixture of spins (⟨S²⟩ is 1.59 in ωB97M-V), so the pure doublet's gap may differ much."}}, "starts_relaxed": {"by the learned potential": 34, "by DFT": 10}, "in_ωB97X-D3(BJ)": {"parts": [{"part": "Mo", "count": 1, "Hirshfeld_charge_e": 0.54, "Hirshfeld_spin": 2.89}, {"part": "O", "count": 1, "distances_Å": {"Mo–O": 1.669}, "Hirshfeld_charge_e": -0.39, "Hirshfeld_spin": 0.04}, {"part": "NH2", "count": 1, "distances_Å": {"Mo–N": 1.955}, "Hirshfeld_charge_e": -0.15, "Hirshfeld_spin": 0.07}], "angles_degrees": {"N–Mo–O": [132]}, "zero_point_energy_eV": 0.749, "harmonic_wavenumbers_cm⁻¹": "210 315 532 535 687 1042 1560 3547 3661", "atoms_Å": "Mo 0.000 0.000 0.000; O 1.315 -0.895 0.506; N -0.910 1.544 0.782; H -0.709 2.042 1.636; H -1.712 1.966 0.326"}}, {"species": "MoO(NH2)⁺", "spin": "triplet", "⟨S²⟩_in_ωB97M-V": 2.01, "spins_relaxed": ["singlet", "triplet", "quintet"], "electronic_energies_of_other_low_spins_over_this_one_eV": {"singlet": {"ωB97M-V": 0.26, "PBE0-D3(BJ)": 0.25, "r²SCAN-D4": 0.12, "B2GP-PLYP-D3(BJ)": 0.23, "note": "This is a mixture of spins (⟨S²⟩ is 0.83 in ωB97M-V), so the pure singlet's gap may differ much. It's probably about twice as large."}}, "starts_relaxed": {"by the learned potential": 36, "by DFT": 13}, "in_ωB97X-D3(BJ)": {"parts": [{"part": "Mo", "count": 1, "Hirshfeld_charge_e": 1.17, "Hirshfeld_spin": 1.9}, {"part": "O", "count": 1, "distances_Å": {"Mo–O": 1.621}, "Hirshfeld_charge_e": -0.21, "Hirshfeld_spin": -0.02}, {"part": "NH2", "count": 1, "distances_Å": {"Mo–N": 1.906}, "Hirshfeld_charge_e": 0.04, "Hirshfeld_spin": 0.12}], "angles_degrees": {"N–Mo–O": [123]}, "zero_point_energy_eV": 0.761, "harmonic_wavenumbers_cm⁻¹": "208 236 614 653 745 1145 1561 3516 3605", "atoms_Å": "Mo 0.000 0.000 0.000; O 1.295 -0.727 0.650; N -0.860 1.503 0.795; H -0.572 1.940 1.666; H -1.668 1.992 0.419"}}, {"species": "MoO(NH2)⁻", "spin": "triplet", "⟨S²⟩_in_ωB97M-V": 2.04, "spins_relaxed": ["singlet", "triplet", "quintet"], "electronic_energies_of_other_low_spins_over_this_one_eV": {"quintet": {"ωB97M-V": 0.29, "PBE0-D3(BJ)": 0.06, "r²SCAN-D4": -0.01, "B2GP-PLYP-D3(BJ)": 0.29}, "singlet": {"ωB97M-V": 0.38, "PBE0-D3(BJ)": 0.28, "r²SCAN-D4": 0.12, "B2GP-PLYP-D3(BJ)": 0.23, "note": "This is a mixture of spins (⟨S²⟩ is 1.00 in ωB97M-V), so the pure singlet's gap may differ much. It's probably about twice as large."}}, "starts_relaxed": {"by the learned potential": 48, "by DFT": 18}, "in_ωB97X-D3(BJ)": {"parts": [{"part": "Mo", "count": 1, "Hirshfeld_charge_e": -0.17, "Hirshfeld_spin": 2.0}, {"part": "O", "count": 1, "distances_Å": {"Mo–O": 1.699}, "Hirshfeld_charge_e": -0.51, "Hirshfeld_spin": -0.02}, {"part": "NH2", "count": 1, "distances_Å": {"Mo–N": 1.987}, "Hirshfeld_charge_e": -0.32, "Hirshfeld_spin": 0.02}], "angles_degrees": {"N–Mo–O": [136]}, "zero_point_energy_eV": 0.709, "harmonic_wavenumbers_cm⁻¹": "166 172 337 444 628 970 1532 3514 3672", "atoms_Å": "Mo 0.000 0.000 0.000; O 1.402 -0.829 0.481; N -0.992 1.603 0.630; H -0.854 2.257 1.384; H -1.831 1.848 0.111"}}], "notes_on_the_results": {"doubts": ["CCSD(T) is unsure, since its triples move it by 0.76 eV for e⁻ + MoO(NH2) → Mo(NH2) + O⁺ + 2 e⁻ (and over 0.6 eV for 2 more thresholds).", "In the reference determinant of B2GP-PLYP-D3(BJ), MoO(NH2)⁻ is a mixture of spins (⟨S²⟩ is 2.26, against 2.00 for a pure triplet), which makes B2GP-PLYP-D3(BJ) less sure.", "Mo(NH2) keeps 1 imaginary mode, of up to 197i cm⁻¹, which pushing the atoms that way didn't remove.", "The methods disagree on the spin of MoO⁺: the doublet is lower in ωB97M-V, by up to 0.10 eV. The relaxed MoO⁺ is taken as the quartet in every method.", "The methods disagree on the spin of MoO⁻: the sextet is lower in PBE0-D3(BJ) and r²SCAN-D4, by up to 0.23 eV. The relaxed MoO⁻ is taken as the quartet in every method.", "In the reference determinant of B2GP-PLYP-D3(BJ), MoO(NH2)⁻ at the neutral's structure is a mixture of spins (⟨S²⟩ is 2.26, against 2.00 for a pure triplet), which makes B2GP-PLYP-D3(BJ) less sure."]}, "run_times": ["search over shapes, conformers and spins, with the learned potential OrbMol-v2, 2 runs (4 to 5 atoms): 16 s each on 4 vCPUs (AMD EPYC).", "ωB97X-D3(BJ) relaxations of a neutral species, with its vibrations, and its single points in four functionals and with spin–orbit coupling, and its ions at that structure, its Hartree–Fock orbitals and its dipole in small fields, in PySCF, 5 runs (1 to 5 atoms): 36 to 713 s each on 4 vCPUs (AMD EPYC, Intel Xeon).", "CCSD(T) in a quadruple-zeta basis, in PySCF, 9 runs (4 to 5 atoms): 93 to 378 s each on 8 vCPUs (AMD EPYC, Intel Xeon).", "search over the ions' shapes, conformers and spins, with the learned potential OrbMol-v2, 3 runs (3 to 5 atoms): 15 to 27 s each on 4 vCPUs (AMD EPYC, Intel Xeon).", "ωB97X-D3(BJ) relaxations of a cation, with its vibrations, and its single points in four functionals and with spin–orbit coupling, in PySCF, 5 runs (1 to 5 atoms): 7 to 457 s each on 4 vCPUs (AMD EPYC, Intel Xeon).", "ωB97X-D3(BJ) relaxations of an anion, with its vibrations, and its single points in four functionals and with spin–orbit coupling, in PySCF, 5 runs (1 to 5 atoms): 10 to 821 s each on 4 vCPUs (AMD EPYC, Intel Xeon).", "CCSD(T) in a quadruple-zeta basis, in PySCF, 9 runs (1 to 3 atoms): 5 to 182 s each on 4 vCPUs (AMD EPYC)."]}